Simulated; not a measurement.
{"formula": "TlPbBr3", "space_group": "R3c", "property": "band gap", "method": {"name": "HSE06, without phonons or spin–orbit coupling, but for the values that name the coupling", "program": "dft", "known_error": "In our tests on 56 compounds of Tl, Pb or Bi, HSE06 without spin–orbit coupling missed the measured gap by 0.5 eV on average, and was usually too wide."}, "notes": ["HSE06's band edges were sought on its k-mesh, at points where the ground state's bands lie at or near their edges, and where its own levels pointed to a narrower gap. So a place that symmetry doesn't fix is usually taken from those bands, and is only rough.", "The change that spin–orbit coupling makes to the gap is from HSE06 made self-consistent with it.", "If this is a halide perovskite, its gap with the coupling is far too narrow: in our tests by 0.5 eV with germanium, and in static cubic cells by 1.1 to 2.1 with tin and 1.5 with lead.", "Coordinates of k are in the reciprocal axes of the conventional cell."], "caution": "The crystal's structure or ground state is in some doubt; see the notes after the results.", "structure": {"cell": {"a": 8.171, "c": 19.296}, "sites": [["Tl", "6a", 0, 0, 0], ["Pb", "6a", 0, 0, 0.2229], ["Br", "18b", 0.0734, 0.361, 0.2933]], "relaxed_in": "r²SCAN+rVV10", "starting_structure": "a calculated one from the Alexandria database"}, "values": {"band_gap_eV": 3.34, "gap_type": "indirect", "valence_top_at": "Γ", "conduction_bottom_at": "near k = (0.09, 0.06, 0.1)", "least_direct_gap_eV": 3.38, "least_direct_gap_at": "near k = (0.04, 0.01, 0.03)", "band_gap_with_spin_orbit_eV": 2.2, "gap_type_with_spin_orbit": "indirect, but nearly direct", "least_direct_gap_with_spin_orbit_eV": 2.22}, "ground_state": {"method": "r²SCAN+rVV10", "program": "dft", "energy_above_hull_meV_per_atom": 60, "band_gap_eV": 2.99, "band_gap_with_spin_orbit_eV": 1.89, "magnetic_order": "none"}, "notes_on_the_results": {"notes": ["At their nearest, the two edges' k-points lie 0.12 Å⁻¹ apart.", "The remaining notes are on the crystal's structure and ground state.", "Another structure of this formula, one built by analogy in space group Cmcm, lies 43 meV per atom below the crystal."]}, "run_times": {"this_property": ["HSE06 single point with band energies, 2 runs (10 atoms): 34 s (3×3×3 k-mesh, bands at 5 k-points) and 35 s (16 k-points, bands at 4 k-points) on 16 vCPUs (Intel Xeon).", "HSE06+SOC single point with band energies (10 atoms, 16 k-points, bands at 4 k-points): 3.7 min on 16 vCPUs (Intel Xeon).", "Together these used 78 vCPU-minutes."]}}